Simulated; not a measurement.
{"formula": "FeTiO3", "space_group": "R-3", "property": "relaxed structure and ground state", "method": {"name": "r²SCAN+D3", "program": "dft", "in_general": "The crystal is relaxed with density functional theory in a plane-wave PAW code, using r²SCAN+D3, with spin. That is r²SCAN, a meta-GGA functional, with the D3(BJ) correction for dispersion forces. DFT starts from a learned potential's guess (PET-MAD or PET-OMat) where that lies near the starting structure, and from the starting structure too where the guess goes far. A few collinear magnetic orders are tried wherever a moment survives, and the relaxation keeps the starting symmetry unless such an order lowers it. All this is at 0 K, for perfectly ordered crystals, without zero-point energy, spin–orbit coupling or a Hubbard U. D3 adds an attraction between pairs of atoms, whose strength goes by their elements and their numbers of neighbours. It is used with Becke–Johnson damping and without its three-body term. D4 has one, but its pair terms differ too, since they depend on charges and have other fitted numbers. In the binding between layers, chains or molecules, that difference outweighed the triples in about half of 38 crystals that we compared. For some elements the pairs' strength can change abruptly with the number of neighbours, which put steps of up to 75 meV per atom in the energies of their measured crystals as we scaled the cells. Such steps turned up with Cr, Mn, Fe, Co, Ni, Ge, Mo, Tc, Ru, Pd, In, Sn, W, Re, Tl and Pb, though seldom with some of them.", "caveats": ["The ground state's runs didn't search the filling of the open d or f shell, so a state of lower energy, perhaps with a gap, may have been missed."]}, "notes": ["The Fe ions lie on a symmetry axis with their d level partly filled, and no run started from a Jahn–Teller distortion that alternates from ion to ion. So r²SCAN+D3 could have missed a gap that needs such a distortion, or an order of the orbitals or charges.", "The dispersion term of r²SCAN+D3 can change abruptly with an atom's number of neighbours. As we scaled measured crystals' cells, this put steps of up to 43 meV per atom in the energies of some with Fe. We didn't check this crystal or its elements' references for such a step. One could make its cell and energy wrong."], "structure": {"cell": {"a": 5.072, "c": 13.704}, "sites": [["Fe", "6c", 0, 0, 0.149], ["Ti", "6c", 0, 0, 0.3501], ["O", "18f", 0.0136, 0.3626, 0.9197]], "relaxed_in": "r²SCAN+D3", "starting_structure": "a measured one from the Crystallography Open Database", "before_relaxation": {"space_group": "R-3", "cell": {"a": 5.088, "c": 14.091}, "sites": [["Fe", "6c", 0, 0, 0.1446], ["Ti", "6c", 0, 0, 0.3536], ["O", "18f", 0.0162, 0.373, 0.9217]]}}, "values": {"volume_Å3_per_atom": 10.18, "density_g_per_cm3": 4.95, "formation_energy_eV_per_atom": -2.557, "band_gap_eV": 0.08, "least_direct_gap_eV": 0.18, "magnetic_order": "ferromagnetic", "net_spin_moment_μB_per_formula_unit": 4.0, "largest_atomic_spin_moment_μB": 3.5}, "measured": ["Measured at an unlisted temperature: a = 5.088 Å and c = 14.091 Å (Yamanaka et al., Physics and Chemistry of Minerals, 2007; COD 9010912). The relaxed volume is 3.4% smaller. In the measured cell, the relaxed fractional coordinates put every atom within 0.07 Å of its measured place."], "notes_on_the_results": {"notes": ["Relaxed FeTiO₃: space group R-3, 10 atoms in the primitive cell, 10.18 Å³ per atom, 4.95 g/cm³", "Neighbours: Fe has 6 O (3 at 2.04 and 3 at 2.13 Å) [FeO₆ octahedron, angles 80 to 100°]. Ti has 6 O (3 at 1.90 and 3 at 2.07 Å) [TiO₆ octahedron, angles 83 to 101°]. O has 2 Ti at 1.90 and 2.07 Å and 2 Fe at 2.04 and 2.13 Å. The shortest Fe–Ti distance is 2.76 Å, Ti–Ti 2.96 Å and Fe–Fe 2.97 Å.", "Formation energy: −2.557 eV per atom, from ferromagnetic bcc Fe (space group Im-3m), ω-Ti (space group P6/mmm; r²SCAN+D3 puts this form 22 meV per atom lower than hcp Ti) and O₂ molecules.", "Magnetism: ferromagnetic, with a net moment of 4.00 μB per formula unit (μ₀M = 0.916 T). The moments within atomic spheres, whose radii are about 0.4 of each atom's shortest bond and so grow with it, are Fe 3.50, Ti −0.05, O 0.09 μB.", "This is the lowest state found from ten collinear starts. On the structure relaxed from parallel spins, rougher runs with fewer k-points give the states these energies in meV per Fe, by the share of Fe–Fe pairs that are opposed: parallel, 0; none at 2.97 Å and half at 4.08 Å, +12.7; none at 2.97 Å and all at 4.08 Å, +25; 1/3 at 2.97 Å and all at 4.08 Å, +45; all at 2.97 Å and all at 4.08 Å, +111. With each relaxed and with the full k-points, the best other state of short period lies 25 meV per Fe higher. An order that turns over less often, as with two layers up and two down, or unevenly, as with one spin in four, lies closer to parallel spins, at +12.4 meV per Fe with the full k-points, but isn't counted as the best other state. The list leaves out further states, from +47 up.", "Band gap (r²SCAN+D3): 0.08 eV, indirect, from the zone-boundary point k = (0, 0, 1.5) to Γ. Both edges belong to the minority spin. The least direct gap within one spin is 0.18 eV, at Γ. Here k is in the reciprocal axes of the conventional cell."]}, "run_times": {"this_calculation": ["r²SCAN+D3 single point, 5 runs (10 atoms): from 3 s (6×6×6 k-mesh, light settings) to 13 s (98 k-points, spin-polarised) on 4 vCPUs (AMD EPYC), summing to 47 s.", "r²SCAN+D3 single point, 11 runs (spin-polarised): from 5 s (20 atoms, 108 k-points, light settings) to 92 s (40 atoms, 256 k-points) on 16 vCPUs (AMD EPYC), summing to 5.5 min.", "r²SCAN+D3 relaxation, with its SCF unconverged (10 atoms, 432 k-points, spin-polarised, 1 step): 63 s on 16 vCPUs (Intel Xeon).", "r²SCAN+D3 relaxation, 3 runs (spin-polarised): from 32 s (20 atoms, 108 k-points, 6 steps) to 1.8 min (10 atoms, 432 k-points, 8 steps) on 16 vCPUs, summing to 3.6 min.", "r²SCAN+D3 single point with band energies, 2 runs (10 atoms, 1,024 k-points, spin-polarised): 23 s (bands at 393 k-points) and 28 s (bands at 13 k-points) on 16 vCPUs (AMD EPYC).", "s-dftd3, D3 dispersion energies at several volumes (10 atoms): 1 s on 4 vCPUs (AMD EPYC).", "Together these used 3.0 vCPU-hours."]}}